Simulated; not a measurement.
{"formula": "Ca8Y", "space_group": "I4/mmm", "property": "plasma frequency and Fermi velocity", "method": {"name": "r²SCAN", "program": "The DFT code and BoltzTraP2 26.3.1", "known_error": "In our tests on 28 metals, its plasma frequencies missed the measured ones by 13% in the median and were mostly too high, most of all in the magnets Fe and FeSn, at 1.7 and 2.6 times the measured."}, "notes": ["BoltzTraP2 interpolated the bands from 4181 irreducible k-points. The sums over the Fermi surface are at 300 K, without spin–orbit coupling, averaged over magnetic domains. The plasma frequency is Drude's, unscreened. All electrons are taken to have one mean free path λ, which isn't calculated. Correlations that make electrons heavier are left out.", "These are the figures of the magnetic order that is given, and can change much with that order."], "caution": "The crystal's structure or ground state is in some doubt; see the notes after the results.", "structure": {"cell": {"a": 11.715, "c": 5.477}, "sites": [["Ca", "8h", 0.3371, 0.3371, 0], ["Ca", "8i", 0.3289, 0, 0], ["Y", "2a", 0, 0, 0]], "relaxed_in": "r²SCAN", "starting_structure": "a calculated one from the Alexandria database"}, "values": {"plasma_frequency_eV": 2.04, "rms_fermi_velocity_1e5_m_per_s": 2.39, "resistivity_times_mean_free_path_1e-16_ohm_m2": 30.6, "lowest_plasma_frequency_eV": 1.97, "highest_plasma_frequency_eV": 2.18, "resistivity_times_mean_free_path_along_best_axis_1e-16_ohm_m2": 27.6, "resistivity_times_mean_free_path_along_worst_axis_1e-16_ohm_m2": 32.4}, "ground_state": {"method": "r²SCAN", "program": "dft", "energy_above_hull_meV_per_atom": 52, "magnetic_order": "antiferromagnetic"}, "notes_on_the_results": {"notes": ["The plasma frequency is 1.97 eV in the ab plane and 2.18 along c, with a root mean square of 2.04. On their own k-mesh, these sums have 1.17 states per eV and atom at the Fermi level.", "The resistivity times λ is 32.4 × 10⁻¹⁶ Ω m² in the ab plane and 27.6 along c, with a harmonic mean of 30.6.", "The remaining notes are on the crystal's structure and ground state.", "Only some starts reach its moments, and DFT often gives such a metal moments that the real one lacks, so this one's may not be real."]}, "run_times": {"this_property": ["r²SCAN single point with band energies, 18 runs (18 atoms, 147 k-points, spin-polarised): from 89 s (bands at 33 k-points) to 4.4 min (bands at 697 k-points) on 16 vCPUs (AMD EPYC), summing to 57 min.", "BoltzTraP2, band interpolation and Boltzmann transport, 5 runs (18 atoms): from 4 s (30 bands, 33 irreducible k-points) to 16 s (34 bands, 1,628 irreducible k-points) on 4 vCPUs (Intel Xeon), summing to 33 s.", "BoltzTraP2, band interpolation and Boltzmann transport (18 atoms, 34 bands, 4,181 irreducible k-points): 70 s on 32 vCPUs (AMD EPYC).", "Together these used 16 vCPU-hours."]}}